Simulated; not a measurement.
{"formula": "Cd2SnS4", "space_group": "I-4", "property": "spin–orbit splittings at the band edges", "method": {"name": "r²SCAN with spin–orbit coupling", "program": "dft", "known_error": "In our tests on 11 semiconductors with no atom heavier than tellurium, r²SCAN's split-off energies were typically 5% under the measured ones (in Carrier and Wei, arXiv:cond-mat/0403409), while its gaps are usually too narrow, and its spin splittings have had only one test against measurement (Sakano et al., arXiv:1205.3005)."}, "notes": ["The bands, and so the gap, were made self-consistent with spin–orbit coupling, with no atom moved.", "The remaining notes are on the crystal's structure and ground state.", "The gap in r²SCAN+rVV10 is typically 20 to 30% too narrow, by our tests."], "values": {"r²SCAN_gap_without_the_coupling_eV": 1.83, "r²SCAN_gap_with_the_coupling_eV": 1.81, "valence_top_at": "Γ", "conduction_bottom_at": "Γ", "valence_split_off_energy_eV": 0.058, "valence_spin_splitting_meV": 0, "valence_spin_splitting_coefficient_α_eV_Å": "under 0.05", "conduction_spin_splitting_meV": 0, "conduction_spin_splitting_coefficient_α_eV_Å": "under 0.05"}, "structure": {"cell": {"a": 5.589, "c": 11.254}, "sites": [["Cd", "2a", 0, 0, 0], ["Cd", "2c", 0, 0.5, 0.25], ["Sn", "2b", 0, 0, 0.5], ["S", "8g", 0.2153, 0.2626, 0.6319]], "relaxed_in": "r²SCAN+rVV10", "starting_structure": "a calculated one from the Open Quantum Materials Database"}, "ground_state": {"method": "r²SCAN+rVV10", "program": "dft", "energy_above_hull_meV_per_atom": 40, "magnetic_order": "none"}, "notes_on_the_results": {"notes": ["Without the coupling, the valence edge at Γ has three levels within 97 meV. With it, the second pair of levels there lies 32 meV lower than the first, and the third 125 meV lower. That fits one threefold level which the crystal field has split, with a split-off energy of 58 meV, though the levels' orbitals weren't examined.", "Without the coupling, the conduction edge isn't a threefold level that lies clear of the other bands, so it gets no split-off energy.", "Spins at the valence edge: the band's two branches lie within 1 meV of each other. Near Γ they have no splitting that is linear in k, or one with a coefficient under 0.05 eV Å. The fit gives about 0.019, which is too small to be resolved here.", "Spins at the conduction edge: the band's two branches lie within 1 meV of each other. Near Γ they have no splitting that is linear in k, or one with a coefficient under 0.05 eV Å."]}, "run_times": {"this_property": ["r²SCAN single point, 2 runs (7 atoms): 6 s (4×4×4 k-mesh) and 11 s (245 k-points) on 4 vCPUs (Intel Xeon).", "r²SCAN single point with band energies, 2 runs (7 atoms, 4×4×4 k-mesh): 7 s (bands at 3 k-points) and 13 s (bands at 49 k-points) on 4 vCPUs (Intel Xeon).", "r²SCAN+SOC single point with band energies (7 atoms, 4×4×4 k-mesh, with a search for the band edges over many further k-points): 15 s on 16 vCPUs (Intel Xeon).", "Together these used 6.5 vCPU-minutes."]}}